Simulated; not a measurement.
{"what": "The passage of one Al atom through monolayer h-BN with no defect, at 2% biaxial tension.", "series": ["Metals through monolayer h-BN with no defect, at 2% biaxial tension (the metal changes)", "Al through monolayer h-BN with no defect, under biaxial tension (the strain changes)"], "method": "Plane-wave PAW DFT in our DFT code, with a smooth cutoff about 510 eV, Gaussian smearing of 0.01 eV, a dipole correction and a search for lower electronic states at each minimum and top. Structures, and every value that names no other method, are from r²SCAN+rVV10 on Γ alone, at its own lattice constant. The values of HSE06+rVV10, rev-vdW-DF2, RPBE are single points at those structures, and not their own minima or saddles. HSE06's rVV10 has our DFT code's own fitted damping. RPBE has no dispersion. The periodic cell is neutral, with one guest, and the sheet free-standing, with no substrate, metal film or field. Energies are static, with no zero-point or thermal terms, and with collinear spin and no spin–orbit coupling.", "search": "The learned potential PET-MAD-S 1.6 proposed the structures: it dropped the atom on up to ten spots of each face (or of one, where they're alike) and put it at 16 random places in the sheet, all within 2.3 Å of the cell's middle, and relaxed 1 way through, of which 1 had its minima relaxed in DFT. The minima and tops given here were then relaxed in r²SCAN+rVV10, with every atom free and the cell fixed, the tops by a climbing elastic band. The atom was also dropped on any of the usual sites that those lacked in r²SCAN+rVV10 itself. The path is the lowest over all those hops, which may be joined through copies by symmetry. Hops that looked far lower than the highest weren't climbed. No path was tried on which the atom stays behind in place of one of the sheet's, so a lower route may exist.", "lab_check": "The barriers are unchecked, as we found no measured one for a metal's passage through a known opening. Against related measurements, mostly on supported sheets or bulk crystals, r²SCAN+rVV10 missed two of our marks. Taking a top under the free atom's energy plus 0.3 eV as passable, it gave 4 of 5 reported outcomes (3 of them inferred with DFT's help), but not the only one that was blocked, Au at bilayer silica. For K on graphene it gave a binding 46% (0.46 eV) stronger, and a height just over 7% lower, than those on graphite, against marks of 25% and 7%. It met our marks on 6 bond lengths in graphene's holes (1.2% off on average; 4 are EXAFS fits of N-doped carbon powders) and on adatoms' sites and magnetism (5 of 6 right, but not Co's site).", "known_errors": "The search can miss a lower path or minimum. A second one, with other random starts and twice the effort, moved 5 of 58 random cases' barriers by over 0.1 eV: one down by 0.4 eV (53%), and four up by 8 to 14%. Another learned potential led DFT to a barrier over 0.1 eV lower in 2 of 27 (by 4 to 5%), and to such a deeper minimum in 1 of 28 (by 7% of its binding). Cells about twice as large moved 10 barriers by 0.05 eV on average (1.5% of their mean, but 45% of the smallest), and their binding energies by up to 7%, though the cases that depend most on the k-mesh weren't among them. In 4 cases VASP, on the same structures, differed by up to 0.02 eV in the barrier (at most 8%) and up to 0.13 eV in the binding energy (29% of that one).", "definitions": "A minimum counts if the guest has pulled none of the sheet's atoms from its place, or else only where no other was found. A landing is the lowest such one that an atom dropped from that side relaxed into, which can lie within the sheet, or at which the proposed paths stopped at over 0.5 Å from the middle on that side, if the way from there has the same top. A barrier is the path's top over that landing, so it leaves out the energy to get away again afterwards. The binding energy is the free atom's and the empty sheet's, less that of the deepest minimum that counts, which needn't lie on the path. A height is over the sheet's middle plane, as that lies about the atom. The solid metal is fcc Al.", "empty_sheet": {"cell": "B36N36", "unstrained_lattice_constant_A": 2.499, "faces_are_alike": true, "widest_straight_channel_radius_to_the_nuclei_A": 1.47, "buckling_A": 0.0, "cell_moment_muB": {"r²SCAN+rVV10": 0.0, "HSE06+rVV10": 0.0, "rev-vdW-DF2": 0.0, "RPBE": 0.0}, "highest_filled_and_lowest_empty_level_from_the_upper_vacuum_eV": {"r²SCAN+rVV10": [-6.12, -0.92], "HSE06+rVV10": [-6.66, -1.05]}}, "free_atom_moment_muB": {"r²SCAN+rVV10": 1.0, "HSE06+rVV10": 1.0, "rev-vdW-DF2": 1.0, "RPBE": 1.0}, "energies": {"barrier_from_above_eV": {"r²SCAN+rVV10": 5.56, "HSE06+rVV10": 5.82, "rev-vdW-DF2": 5.73, "RPBE": 5.6}, "binding_energy_eV": {"r²SCAN+rVV10": 0.33, "HSE06+rVV10": 0.35, "rev-vdW-DF2": 0.35, "RPBE": -0.04}, "top_over_the_free_atom_eV": {"r²SCAN+rVV10": 5.23, "HSE06+rVV10": 5.48, "rev-vdW-DF2": 5.39, "RPBE": 5.64}, "deepest_minimum_over_the_solid_metal_eV": {"r²SCAN+rVV10": 3.41}, "top_over_the_solid_metal_eV": {"r²SCAN+rVV10": 8.97}}, "agreement": {"barrier_from_above": "The 4 functionals span 0.26 eV (5% of r²SCAN+rVV10's value), and agree on the sign.", "binding_energy": "The 4 functionals span 0.39 eV (118% of r²SCAN+rVV10's value), and differ in sign.", "top_over_the_free_atom": "The 4 functionals span 0.41 eV (8% of r²SCAN+rVV10's value), and agree on the sign."}, "rates": {"about": "log₁₀ of the passages a second of an atom at the upper landing, by Arrhenius's law with an assumed, and not calculated, attempt frequency of 10¹³ per second. It leaves out getting away on the far side, and the atom's leaving by easier ways.", "at_100_C": {"r²SCAN+rVV10": -62.1, "HSE06+rVV10": -65.6, "rev-vdW-DF2": -64.4, "RPBE": -62.6, "spread_in_decades": 3.5}, "at_400_C": {"r²SCAN+rVV10": -28.6, "HSE06+rVV10": -30.6, "rev-vdW-DF2": -29.9, "RPBE": -28.9, "spread_in_decades": 1.9}}, "landing_from_above": {"height_A": 2.49, "nearest_neighbours_A": {"N": [2.48], "B": [2.8, 2.82]}, "guest_hirshfeld_moment_muB": 0.64, "guest_bader_charge_e": 0.22, "largest_move_of_a_sheet_atom_A": 0.09, "cell_moment_muB": {"r²SCAN+rVV10": 1.0, "HSE06+rVV10": 1.0, "rev-vdW-DF2": 1.0, "RPBE": 1.0}, "highest_filled_and_lowest_empty_level_from_the_upper_vacuum_eV": {"r²SCAN+rVV10": [-3.21, -2.42], "HSE06+rVV10": [-3.37, -2.23]}}, "top_of_the_path": {"height_A": 1.28, "nearest_neighbours_A": {"N": [1.89, 1.94], "B": [2.07, 2.07]}, "guest_hirshfeld_moment_muB": 0.38, "guest_bader_charge_e": 1.94, "sheet_bonds_opened": ["B–N from 1.47 to 2.62 Å", "B–N from 1.47 to 2.82 Å"], "largest_move_of_a_sheet_atom_A": 1.71, "cell_moment_muB": {"r²SCAN+rVV10": 1.0, "HSE06+rVV10": 1.0, "rev-vdW-DF2": 1.0, "RPBE": 1.0}, "highest_filled_and_lowest_empty_level_from_the_upper_vacuum_eV": {"r²SCAN+rVV10": [-4.82, -2.94], "HSE06+rVV10": [-5.2, -2.9]}, "energy_of_bending_the_sheet_alone_eV": 10.72}, "path": {"about": "From above to below, in r²SCAN+rVV10. Energies count from the landing from above, and the images' include the smearing's entropy.", "steps": [{"minimum_eV": 0.0, "height_A": 2.49, "nearest_neighbours_A": {"N": [2.48], "B": [2.8, 2.82]}}, {"hop": "climbed", "top_eV": 5.56, "images_height_A": [2.49, 2.46, 2.01, 1.28, -0.06, -0.7, -1.5, -2.41, -2.49], "images_eV": [0.0, 0.15, 2.56, 5.56, 4.56, 4.13, 3.33, 0.22, 0.0], "images_cell_moment_muB": [1.0, 1.0, 1.0, 1.0, 1.0, 1.0, 1.0, 1.0, 1.0]}, {"minimum_eV": 0.0, "height_A": -2.49, "nearest_neighbours_A": {"N": [2.48], "B": [2.8, 2.82]}}]}, "structures": {"about": "Cartesian positions in Å, from r²SCAN+rVV10, of the guest and of 24 of the sheet's atoms about its way.", "cell": [[15.296, 0.0, 0.0], [-7.648, 13.247, 0.0], [0.0, 0.0, 14.0]], "empty": ["B 0.00 1.47 0.00", "N 1.27 0.74 0.00", "B -1.27 3.68 0.00", "N 0.00 2.94 0.00", "N -1.27 5.15 0.00", "B 1.27 -0.74 0.00", "N 2.55 -1.47 0.00", "B 2.55 1.47 0.00", "N 3.82 0.74 0.00", "B 1.27 3.68 0.00", "N 2.55 2.94 0.00", "N 1.27 5.15 0.00", "B -5.10 1.47 0.00", "N -3.82 0.74 0.00", "B -2.55 -2.94 0.00", "B -3.82 -0.74 0.00", "N -2.55 -1.47 0.00", "B -2.55 1.47 0.00", "N -1.27 0.74 0.00", "B -3.82 3.68 0.00", "N -2.55 2.94 0.00", "B 0.00 -2.94 0.00", "B -1.27 -0.74 0.00", "N 0.00 -1.47 0.00"], "landing_from_above": ["Al -0.92 0.55 2.54", "B 0.01 1.49 0.07", "N 1.28 0.74 0.02", "B -1.27 3.68 0.00", "N 0.00 2.96 -0.01", "N -1.27 5.15 -0.01", "B 1.28 -0.74 0.01", "N 2.55 -1.47 0.00", "B 2.55 1.47 0.00", "N 3.83 0.74 0.00", "B 1.28 3.68 -0.01", "N 2.55 2.95 0.00", "N 1.28 5.16 -0.01", "B -5.10 1.47 0.00", "N -3.82 0.74 0.01", "B -2.55 -2.95 -0.01", "B -3.83 -0.74 -0.01", "N -2.56 -1.48 -0.02", "B -2.56 1.48 0.03", "N -1.27 0.73 0.09", "B -3.83 3.68 0.00", "N -2.55 2.94 0.01", "B 0.00 -2.95 0.01", "B -1.28 -0.76 0.06", "N 0.00 -1.48 0.02"], "top_of_the_path": ["Al -1.14 1.96 1.77", "B 0.45 0.69 1.35", "N 1.49 0.52 0.47", "B -1.36 3.82 0.07", "N -0.18 3.12 0.55", "N -1.32 5.24 -0.18", "B 1.37 -0.88 0.05", "N 2.62 -1.53 -0.24", "B 2.60 1.44 0.22", "N 3.85 0.73 -0.06", "B 1.16 3.69 0.32", "N 2.48 2.92 0.26", "N 1.23 5.17 0.08", "B -5.14 1.53 -0.01", "N -3.87 0.83 0.28", "B -2.54 -2.92 0.08", "B -3.79 -0.67 0.27", "N -2.51 -1.46 0.32", "B -2.85 1.82 0.61", "N -0.79 0.12 1.52", "B -3.91 3.78 -0.24", "N -2.66 3.09 -0.06", "B 0.02 -3.00 -0.14", "B -1.14 -0.94 0.60", "N 0.07 -1.57 0.04"]}, "run_times": ["relaxation with r²SCAN+rVV10 in our DFT code (2 atoms): 4 s on 8 vCPUs (AMD EPYC).", "starting structures, relaxed by the learned potential PET-MAD-S 1.6 (72 atoms): 57 s on 4 vCPUs (AMD EPYC).", "r²SCAN+rVV10 relaxations in our DFT code, with searches for lower electronic states, 8 runs (72 to 73 atoms): 24 to 127 s each on 16 vCPUs (AMD EPYC).", "a search for resting places and paths, by the learned potential PET-MAD-S 1.6 (73 atoms): 285 s on 8 vCPUs (AMD EPYC).", "r²SCAN+rVV10 climbing elastic band in our DFT code, with a search for lower electronic states at its top (73 atoms): 1,148 s on 16 vCPUs (Intel Xeon).", "single points in our DFT code, with searches for lower electronic states, by r²SCAN+rVV10, rev-vdW-DF2, RPBE, 4 runs (1 to 73 atoms): 75 to 500 s each on 16 vCPUs (AMD EPYC, Intel Xeon).", "HSE06+rVV10 single point in our DFT code, started from r²SCAN+rVV10's, with searches for lower electronic states, 4 runs (1 to 73 atoms): 16 to 45 s each on one H200.", "single points in our DFT code, with searches for lower electronic states, by r²SCAN+rVV10 (72 atoms): 33 s on 16 vCPUs (AMD EPYC).", "r²SCAN+rVV10 relaxation of the solid metal in our DFT code (1 atoms): 8 s on 8 vCPUs (AMD EPYC)."]}